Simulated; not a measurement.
{"formula": "C4H7KO6", "space_group": "Cc", "property": "orbital make-up of the electronic states", "method": {"name": "r²SCAN+rVV10, with Löwdin's projections of the states", "program": "our DFT code", "known_error": "In our tests on 61 crystals, our DFT code and VASP agreed within 0.05 eV on a centre and 1 point on a share nine times in ten, but another choice of orbitals often changes a share by 10 to 60% of itself, and typically moves a centre by 0.1 eV, or by 0.3 for an early metal's d and 0.7 for a metal's p."}, "notes": ["Our DFT code projects the states on free atoms' orbitals, made orthogonal by Löwdin's method, and our own script averages over energy, so counts and shares are approximate.", "A shell's centre is the mean energy of the middle 80% of its filled states, over all its element's atoms, and its marks are the means around their 10% and 90% points. Its count includes its share of the bonds, so a formally empty shell has one too.", "What a shell has below the lowest energy that is counted, as in the 2s bands of N, O and F, is left out, so its count can be short.", "Energies are from the valence-band top, and states are counted down to −12 eV, or −17 for K 3p. A shell may have gaps between its marks, so its centre is a mean and needn't be a level. Weight in a distant band can pull a mark far out, and the centre too.", "The shares of the highest filled and the lowest empty state are means over any states that are degenerate with them. Those within 0.3 eV can differ, since a flatter band nearby can outweigh that state.", "The rest of the states lies in shells that aren't named, such as most elements' outer s, or in no orbital, as between the atoms. Most metals' empty p shells aren't projected on, so their neighbours' counts and shares take in part of that weight.", "The remaining notes are on the crystal's structure and ground state.", "The gap in r²SCAN+rVV10 is typically 20 to 30% too narrow, by our tests."], "structure": {"cell": {"a": 10.377, "b": 10.303, "c": 7.541, "beta": 121.08}, "sites": [["K", "4a", 0.0027, 0.0634, 0.0018], ["H", "4a", 0.0326, 0.3095, 0.6596], ["H", "4a", 0.157, 0.4378, 0.6864], ["H", "4a", 0.1744, 0.3237, 0.2513], ["H", "4a", 0.2821, 0.0542, 0.7719], ["H", "4a", 0.3632, 0.2801, 0.7964], ["H", "4a", 0.3126, 0.104, 0.0829], ["H", "4a", 0.4237, 0.121, 0.325], ["C", "4a", 0.1488, 0.3436, 0.7464], ["C", "4a", 0.1865, 0.2313, 0.4896], ["C", "4a", 0.2026, 0.3565, 0.9753], ["C", "4a", 0.247, 0.2445, 0.7201], ["O", "4a", 0.1038, 0.142, 0.3868], ["O", "4a", 0.1055, 0.3313, 0.0279], ["O", "4a", 0.2263, 0.3273, 0.4145], ["O", "4a", 0.2367, 0.127, 0.8086], ["O", "4a", 0.3285, 0.082, 0.2189], ["O", "4a", 0.3352, 0.388, 0.0974]], "relaxed_in": "r²SCAN+rVV10", "starting_structure": "a measured one from the Crystallography Open Database"}, "values": {"filled_shells": {"K 3p": {"electrons_per_atom": 6.0, "centre_eV": -10.8, "lower_mark_eV": -10.9, "upper_mark_eV": -10.6}, "H 1s": {"electrons_per_atom": 0.5, "centre_eV": -5.79, "lower_mark_eV": -9.6, "upper_mark_eV": -2.0}, "C 2p": {"electrons_per_atom": 2.3, "centre_eV": -5.15, "lower_mark_eV": -9.0, "upper_mark_eV": -1.7}, "O 2p": {"electrons_per_atom": 4.8, "centre_eV": -3.19, "lower_mark_eV": -7.6, "upper_mark_eV": -0.4}}, "shares_within_0.3_eV_of_the_valence_band_top_percent": {"O 2p": 84, "C 2p": 11, "H 1s": 2, "the rest": 4}, "shares_within_0.3_eV_of_the_conduction_band_bottom_percent": {"C 2p": 53, "O 2p": 34, "H 1s": 4, "the rest": 9}, "shares_of_the_highest_filled_state_percent": {"O 2p": 80, "C 2p": 14, "H 1s": 2, "the rest": 4}, "shares_of_the_lowest_empty_state_percent": {"C 2p": 53, "O 2p": 33, "H 1s": 5, "the rest": 9}}, "ground_state": {"method": "r²SCAN+rVV10", "program": "our DFT code", "energy_above_hull_meV_per_atom": 103, "magnetic_order": "none"}, "notes_on_the_results": {"notes": ["The highest energy at which K 3p holds most of the states is −10.66 eV, and the next band begins 1.20 eV above that."]}, "run_times": {"this_property": ["Our DFT code, r²SCAN+rVV10 single point with density of states (36 atoms, 4×4×4 k-mesh, 9×9×9 k-mesh for the density of states): 94 s on 16 vCPUs (AMD EPYC)."]}}